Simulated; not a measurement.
{"formula": "MnGaRhO6", "space_group": "P4_2nm", "property": "electric field gradients and quadrupole couplings", "method": {"name": "r²SCAN+U (U = 1.7 eV on Mn)", "program": "dft", "known_error": "In our tests on 74 crystals, none a known magnet or with a U, 83 quadrupole couplings lay typically 10% from the measured ones, but small ones can be far off, and in four salts with nearly degenerate d orbitals Fe's Mössbauer splittings were mostly 1.6 to 3 times too large."}, "notes": ["The gradients are for atoms at rest. Vzz is the tensor's principal value of largest size. A coupling is the size of eQVzz/h, for the isotope's tabulated quadrupole moment Q (Stone, IAEA, INDC(NDS)-0833, 2021). A site's number counts its element's sites in the structure's order.", "The gradients are those of the magnetic state, whose order, uneven filling of the orbitals or slight distortion can give a site a gradient or an asymmetry that the structure's symmetry forbids. Where it makes a site's atoms differ, the largest is given. An NQR line leaves out the hyperfine field of that order, which would split it.", "The remaining notes are on the crystal's structure and ground state.", "r²SCAN+U can choose the wrong magnetic order, or give one to a crystal that really has none."], "caution": "Some of these results are doubtful; see the notes after them.", "values": {"sites": {"Mn": {"Vzz_1e21_V_per_m2": 1.66, "asymmetry": 0.14, "isotope": "55Mn", "quadrupole_coupling_size_MHz": 13.2, "highest_NQR_line_MHz": 3.95}, "Ga": {"Vzz_1e21_V_per_m2": -2.4, "asymmetry": 0.47, "Vzz_axis": "along c", "isotope": "69Ga", "quadrupole_coupling_size_MHz": 9.93, "highest_NQR_line_MHz": 5.15}, "Rh": {"Vzz_1e21_V_per_m2": 14.9, "asymmetry": 0.03}, "O1": {"Vzz_1e21_V_per_m2": -7.43, "asymmetry": 0.41, "isotope": "17O", "quadrupole_coupling_size_MHz": 4.6, "highest_NQR_line_MHz": 1.34}, "O2": {"Vzz_1e21_V_per_m2": -8.75, "asymmetry": 0.86, "isotope": "17O", "quadrupole_coupling_size_MHz": 5.42, "highest_NQR_line_MHz": 1.47}, "O3": {"Vzz_1e21_V_per_m2": -7.43, "asymmetry": 0.97, "isotope": "17O", "quadrupole_coupling_size_MHz": 4.6, "highest_NQR_line_MHz": 1.22}}}, "structure": {"cell": {"a": 4.468, "c": 8.934}, "sites": [["Mn", "2a", 0, 0, 0], ["Ga", "2a", 0, 0, 0.3317], ["Rh", "2a", 0, 0, 0.6653], ["O", "4c", 0.1902, 0.1902, 0.8372], ["O", "4c", 0.1938, 0.1938, 0.1624], ["O", "4c", 0.1987, 0.1987, 0.4981]], "relaxed_in": "r²SCAN+U (U = 1.7 eV on Mn)", "starting_structure": "a calculated one from the Alexandria database"}, "ground_state": {"method": "r²SCAN+U", "program": "dft", "energy_above_hull_meV_per_atom": 53, "magnetic_order": "ferrimagnetic"}, "notes_on_the_results": {"notes": ["By Löwdin's projections, Ga's p orbital along the axis of Vzz holds 0.45 electrons, and the two across it 0.43 each on average. These counts move charge from anions to cations, so they compare only between sites with like neighbours, and to about 0.03 electron. In our tests an imbalance of under 0.2 electron followed the gradient poorly.", "At Mn, Rh, O1, O2 and O3, a coarser mesh of k-points may change the gradient by up to a quarter, or by 0.04 × 10²¹ V/m² where it is small.", "Where the asymmetry is near 1, Vzz's sign and axis say little.", "The remaining notes are on the crystal's structure and ground state.", "The electrons with a U may settle in several states, and this is the lowest that a search found in this cell.", "The crystal comes out as a metal with its U, which suits insulators: a U favours moments, and an order of charges or orbitals that would open a gap can be missed.", "The ground state leaves out spin–orbit coupling, which is strong on Rh, and can change or remove the moments, and with them the order and any gap."]}, "run_times": {"this_property": ["r²SCAN+U single point with electric field gradients, 2 runs (18 atoms, spin-polarised): 47 s (486 k-points) and 3.0 min (980 k-points) on 16 vCPUs.", "r²SCAN+U single point (18 atoms, 486 k-points, spin-polarised): 55 s on 16 vCPUs (AMD EPYC).", "Together these used 75 vCPU-minutes."]}}